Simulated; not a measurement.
{"formula": "C4H16In2N2S7Sb2", "space_group": "C2/c", "property": "Bader charges", "method": {"name": "r²SCAN+rVV10, with Bader's analysis of the density", "program": "our DFT code", "known_error": "In our tests on over 100 crystals, our DFT code's and VASP's mean charges of an element differed by 0.01 e in the median, and by about 0.3 e at most, in perchlorates, where our DFT code's match a calculation with all the electrons."}, "notes": ["Sites are numbered by element in the order of the structure's list, and are given only where an element's atoms differ by 0.05 e or more.", "A Bader charge is not an oxidation state: in a salt it's usually smaller, and in an alloy it also counts how the atoms share the space.", "Our own script averages the atoms' charges, and gives any maximum of the density on a bond between two like atoms of a non-metal or metalloid to those atoms.", "The values leave out spin–orbit coupling.", "The remaining notes are on the crystal's structure and ground state.", "The gap in r²SCAN+rVV10 is typically 20 to 30% too narrow, by our tests."], "structure": {"cell": {"a": 19.388, "b": 6.973, "c": 16.691, "beta": 123.79}, "sites": [["N", "8f", 0.1914, 0.0756, 0.3499], ["H", "8f", 0.1303, 0.0627, 0.3292], ["H", "8f", 0.1623, 0.1458, 0.212], ["H", "8f", 0.1662, 0.3447, 0.2823], ["H", "8f", 0.1809, 0.1812, 0.7787], ["H", "8f", 0.2223, 0.2053, 0.9044], ["H", "8f", 0.2254, 0.1282, 0.419], ["H", "8f", 0.2147, 0.3935, 0.132], ["H", "8f", 0.2602, 0.2328, 0.3104], ["In", "8f", 0.0451, 0.2685, 0.8933], ["Sb", "8f", 0.0353, 0.2333, 0.4514], ["C", "8f", 0.1952, 0.2102, 0.2836], ["C", "8f", 0.2223, 0.1189, 0.8501], ["S", "4e", 0, 0.9299, 0.25], ["S", "8f", 0.0795, 0.365, 0.6096], ["S", "8f", 0.124, 0.4325, 0.4222], ["S", "8f", 0.1349, 0.034, 0.0211]], "relaxed_in": "r²SCAN+rVV10", "starting_structure": "a measured one from the Crystallography Open Database"}, "values": {"mean_charges_e": {"N": -1.1, "H": 0.17, "In": 1.32, "Sb": 1.2, "C": 0.24, "S": -0.94}, "charges_of_unlike_sites_e": {"H1": 0.47, "H2": 0.08, "H3": 0.08, "H4": 0.09, "H5": 0.06, "H6": 0.45, "H7": 0.08, "H8": 0.08, "S1": -1.02, "S2": -0.92, "S3": -0.93, "S4": -0.92}, "mean_basin_volumes_Å3": {"N": 10.3, "H": 5.5, "In": 18.7, "Sb": 25.8, "C": 9.7, "S": 32.9}}, "ground_state": {"method": "r²SCAN+rVV10", "program": "our DFT code", "energy_above_hull_meV_per_atom": 47, "magnetic_order": "none"}, "run_times": {"this_property": ["Our DFT code, r²SCAN+rVV10 single point with Bader charges (66 atoms, 48 k-points): 43 s on 16 vCPUs (AMD EPYC)."]}}